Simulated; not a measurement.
{"formula": "AgMnTe2", "space_group": "P2_1/m", "property": "magnetic ground state among collinear orders", "method": {"name": "r²SCAN+rVV10", "program": "dft", "known_error": "On metals of V to Ni other than oxides and halides in our tests, it told rightly whether a magnet has a net moment or is an antiferromagnet in 82 of 96, made strong magnets' net moments 14% too large on average, and gave moments to 13 of 22 that have no magnetic order. Its competing phases and elements may have used any of our builds. Put on one zero, their energies agreed within 0.13 meV per atom in nine of ten, but about one magnetic run in fifty ended in another state."}, "notes": ["The moments are spins alone, and a site's is that within a sphere whose radius is about 0.4 of its atom's shortest bond.", "A label such as Te1 counts that element's sites, in the structure's order.", "The values with spin–orbit coupling rest on a further run, with no atom moved and the spins started along c. All the others leave it out.", "The polarisation is averaged over about 0.1 eV.", "In our tests, without rVV10, r²SCAN made most magnetic metals' net moments too large, a few by over half. A weak moment can be several times too large, and even a large one may not be real."], "caution": "Some of these results are doubtful; see the notes after them.", "structure": {"cell": {"a": 7.028, "b": 4.182, "c": 7.347, "beta": 105.38}, "sites": [["Ag", "2e", 0.1364, 0.25, 0.0832], ["Mn", "2e", 0.2822, 0.25, 0.5044], ["Te", "2e", 0.5344, 0.25, 0.2653], ["Te", "2e", 0.9814, 0.25, 0.6966]], "relaxed_in": "r²SCAN+rVV10", "starting_structure": "a calculated one from the Alexandria database"}, "values": {"magnetic_order": "ferromagnetic", "kind_of_order_is_decided_in_this_method": false, "net_moment_μB_per_formula_unit": 4.0, "magnetisation_T": 0.45, "site_moments_μB": {"Mn": 4.14, "Te1": -0.13, "Te2": -0.09}, "spin_polarisation_at_fermi_level_percent": 98, "whole_band_gap_of_the_insulating_spin_eV": 0.81, "with_spin_orbit": {"sizes_of_spin_moments_μB": {"Mn": 4.15}, "net_spin_moment_μB_per_formula_unit": 4.04}, "without_it_on_the_same_k_points": {"sizes_of_spin_moments_μB": {"Mn": 4.14}, "net_spin_moment_μB_per_formula_unit": 4.0}, "list_of_orders": [{"order": "parallel spins", "energy_meV_per_magnetic_atom": 0}, {"order": "spins opposed in all of the Mn–Mn pairs at 3.72 Å, none at 4.47 Å and none at 7.35 Å", "energy_meV_per_magnetic_atom": 22}, {"order": "spins opposed in all of the Mn–Mn pairs at 3.72 Å, all at 4.47 Å and none at 7.35 Å", "energy_meV_per_magnetic_atom": 30}, {"order": "spins opposed in all of the Mn–Mn pairs at 3.72 Å, none at 4.47 Å and all at 7.35 Å", "energy_meV_per_magnetic_atom": 32}]}, "ground_state": {"method": "r²SCAN+rVV10", "program": "dft", "energy_above_hull_meV_per_atom": 49}, "notes_on_the_results": {"notes": ["By their coarse meshes of k-points, the list's energies can be several meV off.", "The magnetic order is undecided, since the lowest states are too close to rank with confidence. One of them has opposed spins and no net moment, and the values are for another.", "This is the lowest state found from 12 collinear starts. The list's distances and energies, per Mn, are from rougher runs with fewer k-points, on the structure relaxed from parallel spins. With the two compared states relaxed and with the full k-points, the best other state lies 2.8 meV per Mn higher. The list leaves out further states, from +38 up.", "The best other state, which lay at +22 meV per Mn in the rougher runs, has relaxed into a structure that differs from the ground state's by a strain of up to 2.8% and shifts of up to 0.10 Å. A start with parallel spins that is relaxed from there reaches no clearly lower form.", "It is a half-metal, with its gap in the minority spin."]}}